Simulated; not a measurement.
{"formula": "Ag(BF4)2", "space_group": "C2/m", "property": "refractive index and optical absorption", "method": {"name": "r²SCAN+rVV10 by independent particles, moved to HSE06's gap, without excitons, local fields, phonons or spin–orbit coupling", "program": "dft", "known_error": "We have no test on magnets, and in our tests on 54 other crystals with direct gaps over 1.2 eV, it missed the refractive index measured below the gap by 3% on average."}, "notes": ["The onsets share the error of HSE06's gap. We have no test on such magnets, and in our tests on 44 magnetic insulators of 3d metals HSE06 missed the measured gap by 0.7 eV on average.", "The remaining notes are on the crystal's structure and ground state.", "Without a U, the gap in r²SCAN+rVV10 of a compound with moments on an open d shell can be several times too narrow.", "r²SCAN+rVV10 can choose the wrong magnetic order, or give one to a crystal that really has none."], "caution": "Some of these results are doubtful; see the notes after them.", "values": {"refractive_index_at_long_wavelengths": 1.55, "electronic_permittivity": 2.42, "refractive_index_at_589_nm": 1.61, "refractive_index_at_589_nm_by_polarisation": {"along b": 1.45, "at 21° from a": 1.54, "at 41° from c": 1.82}, "birefringence_at_long_wavelengths": 0.283, "birefringence_at_589_nm": 0.375, "abbe_number": 9.9, "onset_of_direct_absorption_at_1_per_μm_eV": 2.79, "onset_above_band_gap_eV": 0.05, "onset_of_direct_absorption_at_10_per_μm_eV": 3.68, "direct_absorption_at_589_nm_per_μm": 0, "efficiency_of_an_ideal_solar_cell_0.5_μm_thick_by_direct_absorption_percent": 3.8}, "structure": {"cell": {"a": 9.684, "b": 5.398, "c": 5.094, "beta": 109.8}, "sites": [["Ag", "2a", 0, 0, 0], ["B", "4i", 0.2007, 0, 0.6811], ["F", "4i", 0.1706, 0, 0.379], ["F", "4i", 0.3496, 0, 0.7976], ["F", "8j", 0.1333, 0.2069, 0.7497]], "relaxed_in": "r²SCAN+rVV10", "starting_structure": "a calculated one from the Alexandria database"}, "ground_state": {"method": "r²SCAN+rVV10", "program": "dft", "energy_above_hull_meV_per_atom": 27, "magnetic_order": "antiferromagnetic"}, "notes_on_the_results": {"notes": ["Every transition is moved up by 1.80 eV, which makes the least direct gap 2.76 eV, as in HSE06. The band gap in HSE06 is 2.74 eV, and without phonons nothing is absorbed between the two.", "The transition across r²SCAN+rVV10's least direct gap is forbidden or nearly so: its Kane energy 2|p|²/m is under 0.01 eV. No transition at that point up to 3.0 eV higher has a mean Kane energy of 1 eV.", "Some polarisation reaches 1 per μm at 2.78 eV, and each has done so by 3.07 eV. But they don't all reach it at once until 3.67 eV.", "Up to 10 eV, the mean ε₂, smoothed by 0.1 eV, has 5 peaks, of which the lowest in energy and the most prominent are 0.32 at 3.2 eV, 3.6 at 3.8 eV, 1.2 at 5.0 eV and 0.83 at 5.8 eV.", "Sunlight (AM1.5G) offers 3.6 mA/cm² above the band gap of 2.74 eV, of which a film 500 nm thick on a mirror, with no reflection at its front, absorbs 1.7. With only the radiative loss of a perfect absorber with that gap, a film's efficiency would be 3.8%. That is as uncertain as the absorption near the edge.", "The shift exceeds the gap that it corrects, so the strength of the absorption near the edge is uncertain. Where that absorption is strong, the index is uncertain too, even at long wavelengths. In a magnet one shift for all transitions is crude, and those within an ion's own shell, which colour many such crystals, are missing. Local fields would lower the index and the absorption most for light polarised perpendicular to its chains."]}, "run_times": {"this_property": ["HSE06 single point with band energies (22 atoms, 32 k-points, bands at 1 k-point, spin-polarised): 30 s on 16 vCPUs (AMD EPYC).", "r²SCAN+rVV10 single point with independent-particle optics (22 atoms, 162 k-points, 81-point k-mesh for the optics, 139 bands, k·p interpolation between the k-points, spin-polarised): 36 s on 16 vCPUs (AMD EPYC).", "r²SCAN+rVV10 single point with independent-particle optics (22 atoms, 162 k-points, 1 k-point for the optics, 28 empty bands, spin-polarised): 41 s on 16 vCPUs (AMD EPYC).", "Together these used 29 vCPU-minutes."]}}